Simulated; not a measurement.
{"formula": "Zr2CuZn16", "space_group": "R3m", "property": "optical response and colour of a metal", "method": {"name": "r²SCAN", "program": "dft", "known_error": "In our tests on 21 metals, its reflectance near 633 nm missed the measured one by 4 percentage points in the median, but by 19 to 28 in copper, TiN and AuAl₂, and in an earlier test by 38 in VN."}, "notes": ["The spectrum is that of independent particles, without local fields or spin–orbit coupling. The free electrons' damping isn't calculated, but taken as 0.1 eV. The transitions between bands are smeared by 0.1 eV, and their lifetimes, which would smooth peaks and dips, are left out.", "A reflectance is a flat surface's at normal incidence, and the colour is that of its mirror reflection in daylight. They and ε are means over polarisations. The film is free-standing and has that mean ε, and the sunlight is AM1.5G. The sphere is far smaller than the wavelength, and a value for a range is a mean over photon energy. The dip is the lowest clear local minimum from 390 to 750 nm, and its place is only rough.", "The lowest plasmon is taken as the first energy at which ε₁ rises through zero with an ε₂ under 2, or under 5 if that zero is sharp. The strongest peak of energy loss can lie far higher. Over 8 eV ε₁ often grazes zero, so the plasmon can be many eV wide, and another zero could have counted. Its energy hasn't been tested against measurement."], "values": {"unscreened_plasma_energy_of_free_electrons_eV": 4.0, "least_unscreened_plasma_energy_over_polarisations_eV": 3.93, "polarisation_of_plasmon_and_onset": "none, as they are those of the mean ε", "lowest_plasmon_eV": 13.46, "interband_onset_eV": null, "reflectance_percent": {"450 nm": 51, "550 nm": 51, "633 nm": 55, "650 nm": 55}, "permittivity_at_633_nm": {"ε1": 3.3, "ε2": 24}, "dip_in_reflectance": {"wavelength_nm": 530, "reflectance_percent": 51}, "interband_ε2": {"0.5 eV": 62, "0.75 eV": 56, "1 eV": 35, "1.25 eV": 25, "1.5 eV": 25, "2 eV": 23, "3 eV": 25, "5 eV": 7.3}, "colour_CIELAB": {"L*": 77, "a*": 2, "b*": 0, "C*": 2}, "sunlight_absorbed_by_an_opaque_piece_percent": 42, "daylight_through_a_10_nm_film_percent": 20, "width_of_hyperbolic_range_eV": 0.0, "absorption_of_a_small_sphere_in_water_um2_per_um3": {"400 to 700 nm": 10, "700 to 1350 nm": 5.1}, "mean_interband_ε2_from_800_to_2500_nm": 39}, "structure": {"cell": {"a": 8.667, "c": 12.739}, "sites": [["Zr", "3a", 0, 0, 0], ["Zr", "3a", 0, 0, 0.3335], ["Cu", "3a", 0, 0, 0.5658], ["Zn", "3a", 0, 0, 0.7661], ["Zn", "9b", 0.1625, 0.8375, 0.1499], ["Zn", "9b", 0.1638, 0.8362, 0.499], ["Zn", "9b", 0.1723, 0.8277, 0.8489], ["Zn", "18c", 0, 0.2978, 0.6655]], "relaxed_in": "r²SCAN", "starting_structure": "a calculated one from the Alexandria database"}, "ground_state": {"method": "r²SCAN", "program": "dft", "energy_above_hull_meV_per_atom": 9, "magnetic_order": "none"}, "notes_on_the_results": {"notes": ["The free electrons' plasma energy is 4.00 eV (3.9 across c and 4.1 along c). The mean ε₁ first rises through zero at 1.31 eV, but with an ε₂ of 25 that is too damped to count as a plasmon. The lowest zero that is sharp, or has little loss, is the plasmon at 13.46 eV.", "Up to 8 eV, the mean ε₂ of the transitions between bands has a local peak of 27 at 3.3 eV. It is already over 1 at 0.3 eV, the lowest energy that is looked at, so no onset is given. A clear window, in which it stays under 1 just above the plasmon, is looked for only where the plasmon lies under 5 eV.", "The absorption of a small sphere of it in water has no strong, clear peak between 0.5 and 5 eV, but rises to 47 μm² per μm³ by 5 eV. The sphere's plasmon needs ε₁ near −3.5 and a small ε₂.", "From 3.14 eV to 3.26 eV, ε₁ is negative for one polarisation and positive for another. But to count as hyperbolic it has to be larger in size than ε₂ in both, and no such range is 0.05 eV wide. Within that stretch it comes nearest at 3.23 eV, where ε is 1.1 + 28i across c and −1.1 + 27i along c."]}, "run_times": {"this_property": ["r²SCAN single point with independent-particle optics (19 atoms, 200 k-points, 214 bands, k·p interpolation between the k-points): 4.1 min on 4 vCPUs (Intel Xeon)."]}}